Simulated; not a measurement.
{"molecule": "SeO", "what": "The cross section and rate for the ionisation of selenium monoxide by electrons, with its polarisability, in the gas", "formula": "OSe", "about": "Each species is calculated as one molecule in vacuum, in its lowest form found. Molecules are chosen to fill series, and some have never been made.", "series": ["The ions of MO, in the gas", "The ions of SeOₙ, in the gas", "The ions of SeOFₙ, in the gas", "The ions of SeOClₙ, in the gas", "The ions of SeOBrₙ, in the gas", "The ions of SeO(OH)ₙ, in the gas"], "method": {"structure": "The lowest form found of the neutral, a triplet, from starts that the learned potential OrbMol-v2 proposed. It was relaxed in ωB97X-D3(BJ), in PySCF.", "cross_section": "The binary-encounter-Bethe (BEB) model of Kim and Rudd (Phys. Rev. A 50, 3954), a formula with no fitted constant, on the binding and kinetic energies of Hartree–Fock orbitals from PySCF 2.15.1. Those are in def2-TZVP. The level with the largest share (93%) of the orbital that ωB97X-D3(BJ)'s ion lacks is moved to ωB97M-V's vertical ionisation energy, as is any that lies above that, and the others keep Hartree–Fock's energies, which are often too deep. The rates depend strongly on those levels, so they're rougher than the peak. It's the total over all the ions that a collision gives, but leaves out excitation followed by autoionisation. Orbitals of like energies are listed together. Atoms beyond Ne have that basis uncontracted, and SBKJC core potentials, after Huo and Kim (Chem. Phys. Lett. 319, 576). Ionisation from those cores is left out.", "on_G₀W₀'s_levels": "The same sum, on ωB97X-D3(BJ)'s orbitals in that basis, with their binding energies from PySCF's G₀W₀ (density-fitted, by analytic continuation), and with no level moved. Each estimates a band of the photoelectron spectrum, without spin–orbit coupling, though beyond about 20 eV a real band often breaks up into satellites. Levels that DFT puts deeper than 40 eV only keep DFT's energies, and are marked so. A level's make-up is Löwdin's, in the free atoms' orbitals. Each spin has levels of its own, which only roughly stand for the ion's multiplets.", "dipole_and_polarisability": "ωB97M-V without its VV10 term, in PySCF, with all electrons in x2c-TZVPPall and diffuse functions. The polarisability is the electronic part alone, from the dipole in small static fields."}, "checks_against_measurements": ["On 13 measured peak cross sections of main-group molecules (etchants, CO2 and halides of Si, Ga, Ge and Sn), BEB on Hartree–Fock's levels is off by a mean of 1.54 Å² (20.6%), and it misses the limits that were set beforehand (20% in values, 50% in their differences, and 85% of those with the right sign). Its mean signed error is -9.8%, and its largest is 3.71 Å². Its differences between related molecules are 38% off, and 10 of the 11 that are clearly not zero have the right sign. On those 13, BEB on G₀W₀'s levels is off by 22.7%, and misses the limits too. On 7 more (alcohols, oxides of nitrogen and C2H2), which are too few to judge, the two are off by 12.5% and 20.6%, or 16.1% and 19.5% with a rough value for SiMe4.", "The rates, and the cross sections away from the peak, aren't checked.", "On 240 measured photoelectron bands up to 20 eV, of 50 small closed-shell molecules with no metal (matched in order), G₀W₀ is off by a mean of 0.24 eV (1.6%) and at most 1.0 eV, which passes the limit of 3% that was set beforehand. On 58 measured first bands of closed shells, many with heavy atoms, G₀W₀ is off by a mean of 0.15 eV (1.3%) and at most 0.5 eV, which passes the limit of 3% that was set beforehand. Radicals' aren't checked.", "On 16 measured polarisabilities (of hydrides, halides, three metallocenes and OsO4), ωB97M-V is off by a mean of 0.31 Å³ (3.6%), which passes the limit of 6% that was set beforehand, as do its trends. It had no case like this one, so this counts as unchecked."], "vertical_ionisation_energy_eV": {"ωB97M-V": 10.1, "PBE0-D3(BJ)": 10.23, "r²SCAN-D4": 10.22, "B2GP-PLYP-D3(BJ)": 9.86, "CCSD(T)": 9.86}, "Hartree–Fock_orbitals_[binding_eV,kinetic_eV,electrons]": [[11.1, 28.1, 2, "moved to the ionisation energy"], [12.2, 36.8, 2], [14.5, 42.3, 1], [16.1, 49.9, 1], [17.4, 56.6, 2], [21.6, 34.0, 1], [25.5, 27.7, 1], [34.9, 61.8, 1], [38.1, 71.9, 1], [560.9, 794.7, 2]], "BEB_cross_section_Å²": {"12 eV": 0.27, "15 eV": 0.898, "20 eV": 1.97, "30 eV": 3.5, "50 eV": 4.74, "70 eV": 5.02, "100 eV": 4.9, "200 eV": 3.9, "500 eV": 2.3, "1000 eV": 1.4}, "its_peak": {"eV": 74, "Å²": 5.03}, "BEB_rate_coefficient_for_Maxwellian_electrons_m³_per_s": {"kT = 2 eV": {"value": 1.5e-16, "with_the_methods'_highest_and_lowest_ionisation_energies": [1.4e-16, 1.7e-16]}, "kT = 3 eV": {"value": 1.2e-15, "with_the_methods'_highest_and_lowest_ionisation_energies": [1.1e-15, 1.3e-15]}, "kT = 5 eV": {"value": 7.2e-15, "with_the_methods'_highest_and_lowest_ionisation_energies": [7e-15, 7.6e-15]}, "kT = 10 eV": {"value": 3.6e-14, "with_the_methods'_highest_and_lowest_ionisation_energies": [3.5e-14, 3.7e-14]}}, "on_G₀W₀'s_levels": {"G₀W₀_levels_[binding_eV,kinetic_eV,electrons,make-up]": [[10.1, 35.2, 2, "70% Se 4p, 29% O 2p"], [12.6, 40.1, 2, "62% O 2p, 36% Se 4p"], [13.9, 48.0, 1, "57% O 2p, 25% Se 4p"], [14.5, 48.2, 2, "70% O 2p, 29% Se 4p"], [14.8, 51.1, 1, "61% O 2p, 23% Se 4p"], [20.1, 33.7, 1, "63% Se 4s"], [22.0, 31.4, 1, "68% Se 4s"], [30.1, 62.2, 1, "66% O 2s"], [31.6, 66.3, 1, "70% O 2s"], [524.1, 793.9, 2, "100% O 1s", "DFT's"]], "BEB_cross_section_Å²": {"12 eV": 0.235, "15 eV": 0.806, "20 eV": 1.99, "30 eV": 3.63, "50 eV": 5.0, "70 eV": 5.31, "100 eV": 5.2, "200 eV": 4.16, "500 eV": 2.46, "1000 eV": 1.49}, "its_peak": {"eV": 76, "Å²": 5.32}, "BEB_rate_coefficient_for_Maxwellian_electrons_m³_per_s": {"kT = 2 eV": 1.3e-16, "kT = 3 eV": 1.1e-15, "kT = 5 eV": 7.1e-15, "kT = 10 eV": 3.7e-14}, "agreement": "Its first level, at 10.10 eV, is 1% below ωB97M-V's vertical ionisation energy without its spin–orbit shift. Its peak is 6% above that on Hartree–Fock's levels, and its rate at kT = 3 eV is 5% below theirs."}, "in_ωB97M-V": {"dipole_moment_D": 2.28, "mean_polarisability_Å³": 4.38}, "atoms_in_ωB97X-D3(BJ)_Å": "Se 0.000 0.000 0.000; O -0.077 0.873 1.374", "run_times": ["ωB97X-D3(BJ) relaxations of a neutral species, with its vibrations, and its single points in four functionals and with spin–orbit coupling, and its ions at that structure, its Hartree–Fock orbitals and its dipole in small fields, in PySCF (2 atoms): 77 s on 4 vCPUs (Intel Xeon).", "ωB97X-D3(BJ) single points of a neutral and its cation, with the neutral's Hartree–Fock orbitals and G0W0 levels, in PySCF (2 atoms): 16 s on 4 vCPUs (AMD EPYC)."]}